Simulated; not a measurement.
{"material": "amorphous Ge₄₈In₁₃Se₂₇Te₁₂", "nominal_atomic_percent": {"Ge": 48.0, "In": 13.0, "Se": 27.0, "Te": 12.0}, "how_its_cells_were_made": "A learned potential (a NEP) cooled 6 melts of about 100 atoms (starting temperature 1200 K) at 0.7 K/ps, under 0.3 GPa, and another, PET-MAD, annealed them. VASP, in r²SCAN+rVV10 without spin, then relaxed each glass's atoms and volume at 0 K. The melts were cooled under a load, which was chosen to bring six trial glasses near their measured densities. So fast a quench leaves more disorder than a real glass has, and the composition may really crystallise or unmix.", "cells": 6, "density": {"method": "The volume that VASP's r²SCAN+rVV10 gave after the learned potential's quench.", "known_error": "It was about 4% under the measured density in 32 chalcogenide glasses and films.", "g_per_cm3": 5.33}, "thermal_conductivity": {"method": "Calculated by the harmonic theory of Allen and Feldman, in r²SCAN+rVV10 without spin, by our plane-wave PAW DFT code. That relaxed each cell's atoms again at its volume, to 0.003 eV/Å, and found its force constants by perturbation theory, at 300 eV and Γ. They were interpolated to 4×4×4 wavevectors, with the long-ranged forces of the Born charges. Those forces are left out in cells 1, 4, 5 and 6, where the filled and empty levels at that k-point, which may be a defect's, lie within 0.5 eV, and the levels there are smeared by 0.05 eV. A mode's diffusivity sums its couplings to the others by the heat flux, and we gave that sum's delta function a Gaussian's standard deviation of 0.39 to 0.44 meV, which is four spacings of the lower half of the modes. The modes have Bose–Einstein statistics, and the structure is frozen at every temperature. Anharmonicity, the long free paths of sound waves, any electrons' heat and a film's interfaces are left out.", "known_error": "It usually reads low, and it failed its check on changes. For about 35 chalcogenide glasses and films at room temperature, it gave a median of about 0.75 of the measured value, and 0.6 to 1.15 for eight in ten. Most bulk selenides read about 0.7, as did Ge₂Sb₂Te₅, the best-measured film, while one laboratory's films and two Te-rich glasses mostly read high. It followed the changes among bulk Ge–Ga–Se glasses, but among like tellurides it did worse than assuming none. Other temperatures are unchecked, and many such glasses soften or crystallise below 600 K.", "numerical_tests": "In tests on about ten chalcogenide cells, another k-point moved the value at 300 K by up to 4%, and the recommended 500 eV by about 1% at most. Leaving out the Born charges' forces lowered it by 2 to 6%. VASP's force constants, with our own sum, gave 7% more in one cell. Twice the atoms moved GeSe₂'s by −1 ± 3%.", "at_300_k_w_per_m_k": 0.209, "its_standard_error_over_the_cells": 0.002, "by_cell_at_300_k_w_per_m_k": {"1": 0.216, "2": 0.203, "3": 0.209, "4": 0.208, "5": 0.211, "6": 0.206}, "thermal_diffusivity_at_300_k_mm2_per_s": 0.142, "by_temperature_w_per_m_k": {"100 K": 0.185, "150 K": 0.199, "200 K": 0.204, "250 K": 0.207, "300 K": 0.209, "400 K": 0.21, "500 K": 0.211, "600 K": 0.212}}, "minimum_thermal_conductivity": {"method": "Cahill and Pohl's formula, for comparison, with the speeds of sound from Voigt's averages of VASP's r²SCAN+rVV10 elastic constants. For those a learned potential proposed how the ions follow a strain.", "known_error": "It reads high. For about 35 chalcogenides, the value at 300 K was a median 1.3 times the measured one, and 1.1 to 2.1 for eight in ten. Such cells' Young's moduli average about 14% under the measured ones, so the speeds are probably a little low.", "longitudinal_and_transverse_speeds_km_per_s": [3.21, 1.77], "at_300_k_w_per_m_k": 0.41, "at_high_temperature_w_per_m_k": 0.42}, "thermodynamics": {"method": "Our harmonic sums over the same r²SCAN+rVV10 modes of our DFT code, at constant volume.", "known_error": "They weren't checked against measurements. They leave out anharmonicity, expansion, the glass transition and the configurational entropy.", "heat_capacity_j_per_g_k": {"100 K": 0.207, "150 K": 0.244, "200 K": 0.261, "250 K": 0.27, "300 K": 0.276, "400 K": 0.281, "500 K": 0.284, "600 K": 0.285}, "vibrational_entropy_at_300_k_j_per_k_and_mole_of_atoms": 41.0, "zero_point_energy_mev_per_atom": 25.4}, "vibrations": {"method": "Our sums over the same harmonic r²SCAN+rVV10 modes and Allen–Feldman diffusivities of our DFT code, with the cells pooled. A participation ratio is 1 where all atoms share a mode's energy equally.", "known_error": "They weren't checked against measurements. In four cells of various glasses, VASP's wavenumbers agreed within about 5 cm⁻¹ (root mean square). So small a cell describes the lowest band poorly, and overstates a localised mode's participation ratio.", "columns": ["per cent of the modes", "their mean diffusivity in mm²/s", "per cent of the conductivity at 300 K", "their mean participation ratio at Γ", "per cent of the infrared intensity at Γ, by the Born charges of cells 2 and 3"], "by_wavenumber_per_cm": {"0 to 20": [1.0, 0.877, 6.2, 0.09, 0.2], "20 to 40": [6.8, 0.33, 16.4, 0.33, 2.4], "40 to 60": [11.5, 0.251, 21.2, 0.43, 5.1], "60 to 80": [12.5, 0.209, 19.2, 0.49, 6.9], "80 to 100": [10.3, 0.162, 12.1, 0.47, 6.2], "100 to 120": [7.0, 0.117, 5.9, 0.35, 6.9], "120 to 140": [6.1, 0.107, 4.6, 0.3, 10.9], "140 to 160": [6.1, 0.097, 4.2, 0.29, 10.1], "160 to 180": [6.8, 0.077, 3.7, 0.28, 12.2], "180 to 200": [6.5, 0.053, 2.3, 0.24, 12.6], "200 to 220": [6.1, 0.036, 1.5, 0.21, 9.2], "220 to 240": [5.9, 0.03, 1.2, 0.17, 7.0], "240 to 260": [6.2, 0.025, 1.0, 0.15, 4.7], "260 to 280": [4.9, 0.014, 0.4, 0.11, 4.1], "280 to 300": [2.1, 0.004, 0.1, 0.05, 1.3], "300 to 320": [0.3, 0.0, 0.0, 0.03, 0.2]}}, "run_times": ["r²SCAN+rVV10 relaxation, perturbation theory and Allen–Feldman sums in our DFT code, 4 runs (96 to 104 atoms): 733 to 1,044 s each on 16 vCPUs (AMD EPYC).", "r²SCAN+rVV10 relaxation, perturbation theory with a field and Allen–Feldman sums in our DFT code, 2 runs (96 to 104 atoms): 817 to 1,210 s each on 16 vCPUs (AMD EPYC)."]}